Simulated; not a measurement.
{"property": "adsorption energy", "adsorbate": "Hhfac", "adsorbate_name": "hexafluoroacetylacetone (enol)", "adsorbate_formula": "C5H2F6O2", "surface": "bare MgO(100)", "series": ["Adsorption of Hhfac on bare oxides, changing the oxide"], "definition": "The energy of the slab with one adsorbate, less those of the relaxed clean slab and the free adsorbate, so that a negative one means binding. It has no zero-point, thermal or spin–orbit term.", "method": "Plane-wave PAW DFT, with a dipole correction and Gaussian smearing of 0.01 eV, extrapolated to none. r²SCAN+rVV10 relaxed the slabs at a cutoff of 570 eV with the Γ point. rev-vdW-DF2, RPBE-D3, HSE06-D3 and ωB97M-V are self-consistent single points on those structures, at 510 eV (570 for ωB97M-V). D3 is the dftd3 library's, with zero damping for RPBE and Becke–Johnson damping for HSE06. The free adsorbate is in a box, at Γ, relaxed from a conformer that the learned potential OrbMol chose. The DFT code's cutoffs are the middle of a smooth edge, and its single points have its search for lower electronic states. The slab's runs have no spin, and that with the adsorbate was tested for a magnetic state.", "slab": "The slab was cut from the bulk crystal, with 3 planes, of which the lowest is held. Its back is bare and relaxed. Its cell has 48 Mg and 48 O, and one adsorbate on one side, which is 0.71 per nm².", "search": "The learned potential PET-MAD with D3 and another learned potential proposed poses from 240 starts and 48 further moves. DFT took a few steps in 13 trials, and went on to relax 5. The search was for the whole molecule, and didn't look for its reactions, whose products may lie much lower. Starts were put in contact, so a barrier may lie between the gas and a structure here.", "known_errors": "Against 25 measured energies of small molecules on bare MgO, TiO₂ and ZnO, r²SCAN+rVV10 passed our check. It missed them by 0.12 eV on average (20% of their mean), always binding too strongly, and changes between like cases by 0.08 eV (23%). The other methods' errors in the energies were 9% in rev-vdW-DF2, 17% in RPBE-D3, 24% in HSE06-D3 and 19% in ωB97M-V. None of those adsorbates had F, so this case counts as unchecked. In 76 adsorptions of molecules on silicon and, less often, its oxide and nitride, mostly weak ones, the mean differences from our values corrected to CCSD(T) were 8% (0.05 eV) for r²SCAN+rVV10, 10% for rev-vdW-DF2, 12% for ωB97M-V, 15% for RPBE-D3 and 17% for HSE06-D3. In 70 random cases, two searches that were at least as thorough as this one differed by over 0.05 eV in five (by up to 1.2 eV, or about 50%), and in a sixth only one of them found a minimum with the molecule whole. So a lower structure is missed in a few per cent or more. In 25 cases, 1.3 to 2 times the area moved the energy by 0.02 eV on average (1%), and 0.19 at most. In 27 cases on nine crystalline faces, a slab half as thick again moved it by 0.01 eV on average (1%) and 0.08 at most, but on rutile TiO₂(110) the thickness moved it by up to 0.3 eV (12%).", "adsorption_energy_eV": {"r²SCAN+rVV10": -1.41, "rev-vdW-DF2": -0.98, "RPBE-D3": -0.88, "HSE06-D3": -1.5, "ωB97M-V": -1.43}, "agreement": "The 5 functionals agree on the sign. They span 0.62 eV, or 44% of r²SCAN+rVV10's value.", "lower_product_from_another_start": {"about": "So in r²SCAN+rVV10 the whole adsorbate is at best metastable. The barrier to this wasn't calculated and may be high, and other products may lie lower.", "binding": "It is split into C5HF6O2 (bonded to the surface's Mg) and H (bonded to the surface's O). Within the adsorbate 1 O–H bond opened.", "energy_from_the_same_zero_eV": {"r²SCAN+rVV10": -2.21, "rev-vdW-DF2": -1.67, "RPBE-D3": -1.74, "HSE06-D3": -2.12, "ωB97M-V": -2.17}}, "in_r²SCAN+rVV10": {"geometry": {"about": "A bond here is a distance within 0.4 Å of the sum of two covalent radii, or 0.3 Å with H.", "binding": "1 of its O is bonded to 1 Mg of the surface; 1 of its C is bonded to 1 O of the surface; 1 of its C is bonded to 1 Mg of the surface; 1 of its F is bonded to 1 Mg of the surface. Within the adsorbate 1 O–H bond opened and 1 O–H bond formed. Within the slab 1 Mg–O bond opened.", "bonds_to_the_surface": {"adsorbate O (which had bonds to 1 C) to surface Mg (which had bonds to 5 O)": {"ang": [2.08], "bond_index_ICOBI": [0.12]}, "adsorbate C (which had bonds to 2 C and 1 O) to surface O (which had bonds to 5 Mg)": {"ang": [1.45], "bond_index_ICOBI": [0.91]}, "adsorbate C (which had bonds to 2 C and 1 H) to surface Mg (which had bonds to 5 O)": {"ang": [2.39], "bond_index_ICOBI": [0.07]}, "adsorbate F (which had bonds to 1 C) to surface Mg (which had bonds to 5 O)": {"ang": [2.26], "bond_index_ICOBI": [0.06]}}, "height_of_its_lowest_C_over_the_outermost_Mg_and_O_ang": 1.89, "largest_move_in_the_slab_but_for_H_ang": {"O": 0.5}, "shortest_distance_to_its_periodic_images_ang": 5.95}, "parts_of_the_energy_eV": {"straining_the_slab": 1.21, "straining_the_adsorbate": 2.02, "between_its_periodic_images_without_the_slab": 0.0, "joining_the_two_in_those_shapes": -4.64}, "rVV10's_term_within_the_whole_eV": -0.54, "bader_charges_e": {"net_on_the_adsorbate's_atoms": -0.51, "at_its_closest_bonds_before_and_after": {"adsorbate O (which had bonds to 1 C)": [-1.15, -1.24], "adsorbate C (which had bonds to 2 C and 1 O)": [1.0, 1.05], "surface O (which had bonds to 5 Mg)": [-1.74, -1.39], "adsorbate C (which had bonds to 2 C and 1 H)": [0.01, -0.24]}}, "dipole_of_the_free_adsorbate_debye": 0.79, "shift_of_the_vacuum_level_on_adsorption_eV": 0.98, "other_relaxed_structures": [{"binding": "1 of its O is bonded to 1 Mg of the surface; 1 of its C is bonded to 1 O of the surface; 1 of its C is bonded to 1 Mg of the surface; 1 of its F is bonded to 1 Mg of the surface.", "closest_bonds": ["adsorbate O (which had bonds to 1 C) to surface Mg (which had bonds to 5 O), 2.04 Å", "adsorbate C (which had bonds to 2 C and 1 O) to surface O (which had bonds to 5 Mg), 1.48 Å"], "energy_from_the_same_zero_eV": -1.4}], "structure": {"about": "In Å, from the slab's nearest atom, with z along the outward normal.", "cell_ang": [[11.866, 0.0, 0.0], [0.0, 11.866, 0.0], [0.0, 0.0, 25.0]], "adsorbate": ["O -1.15 -1.25 1.57", "C -0.42 -0.07 1.39", "C -1.19 1.13 1.84", "C -2.44 0.96 2.40", "O -3.06 -0.14 2.56", "C -3.26 2.18 2.79", "F -2.62 3.35 2.60", "F -3.64 2.14 4.07", "F -4.40 2.23 2.04", "C 0.88 -0.21 2.19", "F 0.70 -0.34 3.49", "F 1.60 -1.29 1.77", "F 1.67 0.88 1.99", "H -0.70 2.09 1.87", "H -2.06 -0.95 2.07"], "nearest_atoms_of_the_slab": ["O 0.00 0.00 0.00", "Mg -1.60 -1.64 -0.43", "Mg 1.53 -1.62 -0.47", "Mg -1.62 1.52 -0.48", "Mg 1.53 1.51 -0.48", "O -0.02 2.92 -0.51", "Mg -4.50 1.44 -0.50", "O -3.00 -0.05 -0.55", "O 2.93 -0.05 -0.53", "O -0.01 -3.03 -0.54", "O -3.02 2.95 -0.54", "O -5.98 2.92 -0.52", "O 2.96 -3.04 -0.51", "O -3.02 -3.05 -0.51", "Mg -4.49 4.40 -0.54", "Mg -1.52 4.42 -0.54", "O 2.95 2.94 -0.50", "Mg -4.49 -1.52 -0.52", "Mg 4.44 -1.53 -0.54", "O -5.97 -0.05 -0.51", "Mg 4.43 1.44 -0.54", "Mg -0.04 -0.05 -2.72"]}}, "orbital_levels_from_the_vacuum_eV": {"about": "A thin slab's edges differ from a thick crystal's, and may be those of either face. An empty level within 1.2 eV of the vacuum is left out.", "r²SCAN+rVV10": {"clean_slab_over_the_whole_zone": {"highest_filled": -5.45, "lowest_empty": -1.36}, "free_adsorbate": {"highest_filled": -7.6, "lowest_empty": -3.84}, "with_the_adsorbate_on_the_mesh": {"highest_filled": -6.17, "lowest_empty": -2.22, "shares_of_those_on_the_adsorbate": [0.8, 0.02]}}, "HSE06": {"clean_slab_over_the_whole_zone": {"highest_filled": -6.1, "lowest_empty": -1.22}, "free_adsorbate": {"highest_filled": -8.16, "lowest_empty": -3.49}, "with_the_adsorbate_on_the_mesh": {"highest_filled": -6.71, "lowest_empty": -2.14, "shares_of_those_on_the_adsorbate": [0.83, 0.02]}}}, "runs_below": "They are those on the slab with its adsorbate, and any that ran out of memory. The references' had like inputs, and are left out with their warnings. The first steps were stopped after six on purpose, which the DFT code can call a failure.", "run_times": ["relaxations with a learned potential, and not DFT (111 atoms): 58 s on one shared H100.", "search for poses with the learned potential PET-MAD-S 1.6.0 and D3 (111 atoms): 2,498 s on 16 vCPUs (AMD EPYC).", "r²SCAN+rVV10 first steps from several poses in the DFT code, 4 runs (111 atoms): 227 to 642 s each on 8 vCPUs (AMD EPYC, Intel Xeon).", "r²SCAN+rVV10 relaxation, 5 runs (111 atoms): 32 to 109 s each on 8 vCPUs (AMD EPYC, Intel Xeon).", "r²SCAN+rVV10 single point, 3 runs (111 atoms): 109 to 230 s each on 8 vCPUs (AMD EPYC, Intel Xeon).", "rev-vdW-DF2 and RPBE single points, 2 runs (111 atoms): 40 to 81 s each on 8 vCPUs (AMD EPYC, Intel Xeon).", "HSE06 single point, 2 runs (111 atoms): 347 to 437 s each on 8 vCPUs (AMD EPYC, Intel Xeon).", "ωB97M-V single point, 2 runs (111 atoms): 1,024 to 1,470 s each on 8 vCPUs (AMD EPYC)."]}